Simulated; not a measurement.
{"formula": "Li2Hg2TeO6", "space_group": "C2/m", "property": "band gap", "method": {"name": "HSE06, without phonons or spin–orbit coupling, but for the values that name the coupling", "program": "dft", "known_error": "In our tests on 150 semiconductors to which it gave 1 to 4 eV, HSE06 missed the measured gap by 0.3 eV on average, and was up to about 1 eV too narrow in ionic ones."}, "notes": ["HSE06's band edges were sought on its k-mesh, at points where the ground state's bands lie at or near their edges, and where its own levels pointed to a narrower gap. So a place that symmetry doesn't fix is usually taken from those bands, and is only rough.", "The change that spin–orbit coupling makes to the gap is from HSE06 made self-consistent with it.", "Coordinates of k are in the reciprocal axes of the conventional cell."], "values": {"band_gap_eV": 3.29, "gap_type": "indirect", "valence_top_at": "zone-boundary point k = (0.5, 0.5, 0)", "conduction_bottom_at": "Γ", "least_direct_gap_eV": 3.72, "least_direct_gap_at": "near k = (0.17, 0, 0.07)", "band_gap_with_spin_orbit_eV": 3.31, "least_direct_gap_with_spin_orbit_eV": 3.74}, "structure": {"cell": {"a": 5.463, "b": 9.211, "c": 5.817, "beta": 94.27}, "sites": [["Li", "4g", 0, 0.3456, 0], ["Hg", "4h", 0, 0.1661, 0.5], ["Te", "2a", 0, 0, 0], ["O", "4i", 0.2796, 0, 0.8325], ["O", "8j", 0.154, 0.1576, 0.1937]], "relaxed_in": "r²SCAN", "starting_structure": "a calculated one from the Alexandria database"}, "ground_state": {"method": "r²SCAN", "program": "dft", "energy_above_hull_meV_per_atom": 37, "band_gap_eV": 2.29, "band_gap_with_spin_orbit_eV": 2.31, "magnetic_order": "none"}, "run_times": {"this_property": ["HSE06 single point with band energies, 2 runs (11 atoms): 10 s (3×3×3 k-mesh, bands at 2 k-points) and 20 s (63 k-points, bands at 8 k-points) on 16 vCPUs (Intel Xeon).", "HSE06+SOC single point with band energies (11 atoms, 3×3×3 k-mesh, bands at 2 k-points): 2.0 min on 16 vCPUs (Intel Xeon).", "Together these used 40 vCPU-minutes."]}}